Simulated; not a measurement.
{"material": "amorphous Si₇₃C₁₄H₁₃ at 2.281 g/cm³", "nominal_atomic_percent": {"C": 14.0, "H": 13.0, "Si": 73.0}, "how_its_cells_were_made": "Learned potentials (NEPs) cooled 6 melts of about 108 atoms (starting temperature 2700 to 3200 K) at 6.4 to 370 K/ps, at the stated density. Of several coolings of each, the amorphous one of lowest energy was annealed by the learned potential PET-MAD. The amorphous ones were 1 from NEP89 and 5 from the NEP fitted to PBEsol. VASP, in r²SCAN+rVV10 without spin, then relaxed each glass's atoms at 0 K. Springs hindered gas molecules from forming while it was hot. The density is an input. So fast a quench leaves far more dangling bonds than a real film has, and the composition may really crystallise or unmix.", "cell": "Number 3 of 6. One cell's values scatter about the glass's.", "atoms_in_the_cell": {"C": 15, "H": 14, "Si": 78}, "structure": {"method": "A learned potential's quench, last relaxed in r²SCAN+rVV10 by our DFT code.", "cubic_cell_side_angstrom": 12.019, "positions_angstrom": {"C": [[7.29, 10.71, 10.74], [5.66, 9.45, 4.92], [9.39, 10.14, 1.32], [8.18, 0.62, 1.3], [8.12, 8.21, 3.6], [2.83, 6.54, 0.88], [3.06, 6.6, 3.64], [7.87, 4.83, 2.93], [6.53, 9.8, 1.66], [7.76, 11.53, 3.76], [3.82, 7.78, 6.67], [2.54, 9.43, 5.08], [6.28, 6.23, 5.21], [3.68, 9.2, 2.32], [5.77, 6.74, 1.93]], "H": [[2.5, 5.26, 6.79], [5.86, 6.93, 10.38], [6.85, 3.41, 7.54], [2.64, 2.84, 6.74], [1.91, 2.02, 11.73], [3.65, 0.53, 7.98], [10.36, 7.03, 4.72], [11.24, 3.96, 6.75], [4.23, 11.26, 3.81], [9.52, 0.26, 9.85], [7.41, 1.45, 9.5], [6.57, 0.98, 5.67], [3.89, 0.69, 5.16], [8.89, 5.12, 5.44]], "Si": [[7.74, 6.75, 6.49], [10.28, 9.24, 10.01], [0.09, 0.04, 11.45], [9.26, 7.96, 5.1], [8.78, 11.0, 9.57], [9.17, 4.31, 4.19], [2.55, 0.76, 4.47], [4.39, 4.9, 8.66], [9.37, 2.14, 5.12], [3.12, 4.72, 4.06], [0.86, 4.3, 4.84], [1.87, 9.87, 2.11], [0.83, 6.89, 8.32], [3.31, 7.02, 8.28], [6.78, 8.91, 7.89], [2.81, 4.19, 10.19], [5.34, 4.44, 5.12], [8.98, 8.32, 1.9], [2.58, 7.53, 5.2], [1.43, 10.7, 4.33], [1.52, 2.3, 5.89], [5.15, 0.61, 7.89], [6.92, 0.99, 2.65], [1.71, 6.06, 2.36], [5.03, 1.7, 11.47], [6.95, 8.74, 10.51], [5.4, 10.48, 6.69], [11.97, 2.78, 2.26], [3.89, 10.54, 11.18], [2.98, 8.67, 10.05], [4.05, 9.81, 4.04], [10.47, 2.73, 7.14], [0.09, 1.02, 7.27], [2.11, 11.66, 0.59], [1.76, 7.34, 11.58], [7.89, 0.3, 5.47], [7.75, 10.88, 0.59], [6.8, 8.07, 0.89], [0.89, 5.55, 10.22], [8.0, 2.54, 10.33], [7.02, 6.54, 3.42], [9.79, 5.78, 11.94], [11.57, 11.48, 5.45], [9.49, 3.76, 9.01], [6.99, 9.78, 3.56], [4.79, 10.3, 1.27], [0.34, 8.48, 1.0], [3.23, 9.61, 6.82], [5.4, 4.84, 1.41], [6.43, 3.54, 3.17], [11.74, 8.99, 8.19], [6.51, 3.93, 11.52], [11.25, 2.2, 0.09], [3.31, 4.78, 0.41], [8.33, 10.69, 7.27], [8.26, 5.79, 8.62], [3.97, 7.35, 2.16], [6.26, 5.55, 9.86], [10.88, 1.01, 3.7], [5.39, 3.18, 7.23], [2.27, 3.5, 2.09], [11.07, 4.2, 10.74], [9.26, 11.69, 2.53], [2.76, 1.87, 10.5], [5.68, 11.8, 10.22], [10.88, 10.08, 0.11], [10.82, 6.81, 1.77], [10.27, 9.72, 6.35], [1.24, 5.97, 6.31], [8.34, 4.35, 1.09], [4.91, 0.6, 1.58], [1.22, 0.31, 9.32], [8.94, 7.35, 10.28], [8.94, 2.07, 0.4], [11.24, 4.83, 3.2], [5.49, 7.83, 5.9], [1.75, 10.1, 8.6], [2.87, 1.28, 2.22]]}}, "density": {"method": "It's an input.", "g_per_cm3": 2.28}, "pressure": {"method": "The static pressure at that density, in r²SCAN+rVV10 by our DFT code.", "known_error": "It was within 1.5 GPa of VASP's in 19 films. It depends on the quench, and isn't a prediction of a deposited film's stress.", "gpa": -2.6}, "thermal_conductivity": {"method": "Calculated by the harmonic theory of Allen and Feldman, in r²SCAN+rVV10 without spin, by our plane-wave PAW DFT code. That relaxed the cell's atoms again at its volume, to 0.003 eV/Å, and found its force constants by perturbation theory, at 500 eV and the k-point (¼, ¼, ¼). They were interpolated to 4×4×4 wavevectors. The long-ranged forces of the Born charges are left out in this cell, where the filled and empty levels at that k-point, which may be a defect's, lie within 0.5 eV, and the levels there are smeared by 0.05 eV. A mode's diffusivity sums its couplings to the others by the heat flux, and we gave that sum's delta function a Gaussian's standard deviation of 1.2 meV, which is four spacings of the lower half of the modes. The modes have Bose–Einstein statistics, and the structure is frozen at every temperature. Anharmonicity, the long free paths of sound waves, any electrons' heat and a film's interfaces are left out.", "known_error": "It failed its check, and can read far too low. For 17 films of silicon nitride, silicon and carbon at room temperature, it gave a median 0.7 of the measured value, and 0.4 to 1.0 for eight in ten. It told them apart no better than one constant does. Hydrogenated silicon came out at a third of the measured value, and a bulk diamond-like carbon at under a tenth. Three carbon films read 0.8 to 1.5 at room temperature, and 0.4 to 0.9 at 100 K.", "cautions": ["Some of these results are doubtful; see the notes after them."], "at_300_k_w_per_m_k": 0.69, "along_x_y_and_z_at_300_k_w_per_m_k": [0.575, 0.744, 0.751], "by_temperature_w_per_m_k": {"100 K": 0.394, "150 K": 0.53, "200 K": 0.61, "250 K": 0.659, "300 K": 0.69, "400 K": 0.725, "500 K": 0.743, "600 K": 0.754}, "notes_on_the_results": {"cautions": ["In this cell, halving or doubling the Gaussian changes the value at 100 K by 17%."]}}, "run_times": ["r²SCAN+rVV10 relaxation, perturbation theory and Allen–Feldman sums in our DFT code (107 atoms): 697 s on 16 vCPUs (AMD EPYC)."]}